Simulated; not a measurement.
{"formula": "V2Pd8Au", "space_group": "C2/m", "property": "plasma frequency and Fermi velocity", "method": {"name": "r²SCAN", "program": "The DFT code and BoltzTraP2 26.3.1", "known_error": "In our tests on 28 metals, its plasma frequencies missed the measured ones by 13% in the median and were mostly too high, most of all in the magnets Fe and FeSn, at 1.7 and 2.6 times the measured."}, "notes": ["BoltzTraP2 interpolated the bands from 4598 irreducible k-points. The sums over the Fermi surface are at 300 K, without spin–orbit coupling. The plasma frequency is Drude's, unscreened. All electrons are taken to have one mean free path λ, which isn't calculated. Correlations that make electrons heavier are left out.", "These are the figures of the magnetic order that is given, and can change much with that order.", "The remaining notes are on the crystal's structure and ground state.", "r²SCAN can give a metal moments that are too large, or that the real one lacks, and can choose the wrong order."], "caution": "The crystal's structure or ground state is in some doubt; see the notes after the results.", "values": {"plasma_frequency_eV": 2.31, "rms_fermi_velocity_1e5_m_per_s": 2.04, "resistivity_times_mean_free_path_1e-16_ohm_m2": 20.9, "lowest_plasma_frequency_eV": 2.18, "highest_plasma_frequency_eV": 2.43, "resistivity_times_mean_free_path_along_best_axis_1e-16_ohm_m2": 19.4, "resistivity_times_mean_free_path_along_worst_axis_1e-16_ohm_m2": 23.0}, "structure": {"cell": {"a": 13.977, "b": 3.933, "c": 6.199, "beta": 105.75}, "sites": [["V", "4i", 0.2746, 0, 0.3545], ["Pd", "4i", 0.0992, 0, 0.4623], ["Pd", "4i", 0.1832, 0, 0.914], ["Pd", "4i", 0.3545, 0, 0.7958], ["Pd", "4i", 0.4514, 0, 0.2756], ["Au", "2a", 0, 0, 0]], "relaxed_in": "r²SCAN", "starting_structure": "a calculated one from the Alexandria database"}, "ground_state": {"method": "r²SCAN", "program": "dft", "energy_above_hull_meV_per_atom": 16, "magnetic_order": "antiferromagnetic", "kind_of_order_is_decided_in_this_method": false}, "notes_on_the_results": {"notes": ["The plasma frequency is 2.43 eV at 14° from [10−1], 2.31 along b and 2.18 at 29° from [101], with a root mean square of 2.31. On their own k-mesh, these sums have 0.73 states per eV and atom at the Fermi level.", "The resistivity times λ is 19.4 × 10⁻¹⁶ Ω m² at 14° from [10−1], 20.6 along b and 23.0 at 29° from [101], with a harmonic mean of 20.9.", "The remaining notes are on the crystal's structure and ground state.", "The magnetic order is undecided, since the lowest states are too close to rank with confidence."]}, "run_times": {"this_property": ["r²SCAN single point with band energies, 40 runs (22 atoms, 320 k-points, spin-polarised): from 1.7 min (bands at 160 k-points) to 5.5 min (bands at 230 k-points) on 16 vCPUs, summing to 2.2 h.", "BoltzTraP2, band interpolation and Boltzmann transport, 4 runs (22 atoms, 28 bands): from 5 s (64 irreducible k-points) to 13 s (1,487 irreducible k-points) on 4 vCPUs (Intel Xeon), summing to 29 s.", "BoltzTraP2, band interpolation and Boltzmann transport (22 atoms, 28 bands, 4,598 irreducible k-points): 67 s on 32 vCPUs (AMD EPYC).", "Together these used 36 vCPU-hours."]}}